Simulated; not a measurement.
{"step": "SiF2I2* → SiFI2* + F*", "face": "tetragonal MoSi₂(112)", "about": "Part of a network of reactions for the thermal atomic layer deposition of MoSi2 on itself. The slab was cut from the crystal at rev-vdW-DF2's lattice (a = 3.215, c = 7.867 Å), and is 8.3 Å thick, with its lowest 57% of atoms held and Si outermost. In rev-vdW-DF2 it had the lowest surface energy of 19 endings of 9 low-index faces that aren't polar, each in its smallest cell, at chemical potentials midway between those of the film's equilibria with its two neighbouring solids. In rev-vdW-DF2's tests of this slab with Cl, CO and an adatom, a finer k-mesh than the energies' moved an energy of adsorption by up to 0.02 eV (1.8%), a wider cell (where the site was the same) by 0.03 eV (2.3%), and more held layers by 0.09 eV (7.4%), where the percentages are of those energies' mean size. Its outer atoms shift off their symmetric places, in patterns that lie within 0.02 eV a cell of one another. The film is taken to be this form of the crystal, though it may grow in another, or be amorphous.", "method": "Plane-wave PAW DFT in our DFT code. rev-vdW-DF2 made the structures and vibrations, from starts that learned potentials proposed, and r²SCAN+rVV10, optB88-vdW and RPBE are single points on those structures. optB88-vdW is close kin to rev-vdW-DF2, so their agreement shows little, and RPBE has no dispersion, so it binds large fragments too weakly. A star marks what is adsorbed. Each fragment is alone in its cell on a clean face, where a film that grows is crowded and rough. Energies are electronic, with no zero-point energy unless they say so. The slab is Mo24Si60, with its lowest 48 atoms held, in a cell of 1.24 nm² by 27.5 Å, with a dipole correction. Its k-mesh is 2×2 shifted for structures and 3×3 for energies, which are extrapolated from a Gaussian smearing of 0.2 eV. Each energy had a search for lower electronic states. rev-vdW-DF2's also tested for a magnet, and the other methods have spin only where it found one. Wavenumbers are with the slab held still, so by the reduced mass the stretch of a bond to one of its atoms is too low, by up to about half where that atom is much the lighter. Reactants and products are each at their lowest found, and apart, from runs that aren't among those timed here. For a metal complex that any cycle doses, a whole silane, H2, O2, O3 and N2O, that is only among the forms in which it lands from the gas. Free molecules and solids were relaxed in rev-vdW-DF2 too, in cells and meshes of their own, and each method has one cutoff for them and the slab. Atoms count as bonded within 1.22 times the sum of their covalent radii plus 0.1 Å, and hollows of different stacking aren't told apart.", "search": "The learned potential PET-MAD began 36 scans and 80 guesses with the bonds half made, and refined the lowest, which it also tried at 24 other places. Another learned potential climbed from 32 copies of the lowest tops. DFT tried 3 of the lowest paths, and a lower one may exist. Moves between sites and conformers are taken to be faster than the step. One calculator jumped between all these structures, which is the likely cause of any warning on its trajectory's energy.", "known_errors": ["Against 15 barriers of small molecules on Ru, Rh, Ir and NiAl, derived from measurements (three are those of functionals that match molecular beams, one of them RPBE), the mean absolute error was 0.41 eV (46% of the mean size) in rev-vdW-DF2, 0.50 (55%) in r²SCAN+rVV10, 0.35 (39%) in optB88-vdW and 0.16 (18%) in RPBE. On average rev-vdW-DF2 put the 7 from the gas 0.56 eV (77%) too low, the 5 splittings on the surface 0.29 eV (31%) too low and the 3 recombinations 0.28 eV (22%) too high. In rev-vdW-DF2, 29 differences between them of over 0.2 eV (0.87 on average) were 58% off, and 86% had the right sign. So rev-vdW-DF2 missed our pass mark (0.2 eV and 25%, with differences under 50% off and 85% right in sign). RPBE met it. Trends between faces are barely tested. No measured case had a halogen, a precursor or a large ligand, or was on Mo or a silicide.", "A random 162 steps were searched again on PET-MAD alone, about three times as hard and from another seed. In rev-vdW-DF2 its top was over 0.1 eV lower (about 14% of a typical barrier) in 24, and that much higher in 11. Only 10 of the lower ones were converged saddles that lead to the products, and those were at most 0.5 eV lower.", "As a test of the program alone, VASP made r²SCAN+rVV10 single points on the same structures for 1099 steps of smaller fragments without spin. Its barriers differed from our DFT code's by a mean 0.004 eV (0.6% of their mean size), and by at most 0.03."], "outcome": "The top is a saddle that was converged on DFT's forces, with a negative curvature along its mode. DFT relaxations from its two sides gave the structures before and after it. Those could stop at 0.05 eV/Å, so either may be a shelf and no true minimum.", "top_above_the_reactants_eV": {"rev-vdW-DF2": 0.77, "r²SCAN+rVV10": 0.96, "optB88-vdW": 0.81, "RPBE": 1.13, "range": "0.36 eV, 39% of their mean size (0.19 eV without RPBE)"}, "top_above_the_free_molecule_eV": {"rev-vdW-DF2": 0.22, "r²SCAN+rVV10": 0.4, "optB88-vdW": 0.15, "RPBE": 1.39, "range": "1.24 eV, 230% of their mean size (0.25 eV without RPBE)", "signs": "agree"}, "reaction_energy_eV": {"rev-vdW-DF2": -1.34, "r²SCAN+rVV10": -1.43, "optB88-vdW": -1.22, "RPBE": -1.12, "range": "0.31 eV, 24% of their mean size (0.21 eV without RPBE)", "signs": "agree"}, "rates": {"about": "By transition-state theory, at kT/h over the highest in free energy of the top and the two sides, with no tunnelling, diffusion or count of equivalent paths. Where two fragments meet, a constant is per site, and is to be multiplied by both coverages. The adsorbate's atoms vibrate harmonically on a rigid slab, with imaginary modes and those under 50 cm⁻¹ raised to that, which understates the entropy of what is loosely bound.", "°C": [200, 300, 400], "forward": {"rev-vdW-DF2_zero_point_change_to_the_top_eV": -0.05, "rev-vdW-DF2_prefactor_over_the_top_at_300_°C_per_s": "6.2e+12", "log10_rate_constant_per_s": {"rev-vdW-DF2": [5.1, 6.5, 7.5], "r²SCAN+rVV10": [3.1, 4.9, 6.1], "optB88-vdW": [4.7, 6.1, 7.2], "RPBE": [1.2, 3.3, 4.8], "range": [3.9, 3.2, 2.7], "range_without_RPBE": [2.0, 1.6, 1.4]}}, "backward": {"rev-vdW-DF2_zero_point_change_to_the_top_eV": -0.02, "rev-vdW-DF2_prefactor_over_the_top_at_300_°C_per_s": "1.2e+13", "log10_rate_constant_per_s": {"rev-vdW-DF2": [-9.2, -5.3, -2.5], "r²SCAN+rVV10": [-12.1, -7.7, -4.6], "optB88-vdW": [-8.3, -4.6, -1.9], "RPBE": [-10.7, -6.5, -3.6], "range": [3.8, 3.1, 2.7], "range_without_RPBE": [3.8, 3.1, 2.7]}}, "from_the_gas": {"about": "Of an ideal gas that is trapped at every collision, and then either leaves or takes this step, on 15 sites a nm².", "collisions_per_site_and_s_at_10_Pa": [4500.0, 4100.0, 3800.0], "log10_chance_per_collision": {"rev-vdW-DF2": [-6.7, -6.1, -5.7], "r²SCAN+rVV10": [-8.6, -7.7, -7.0], "optB88-vdW": [-6.0, -5.5, -5.2], "RPBE": [-19.2, -16.4, -14.5], "range": [13.2, 10.9, 9.3], "range_without_RPBE": [2.6, 2.2, 1.8]}}}, "in_rev-vdW-DF2": {"apart": {"SiF2I2*": "no bond to the slab", "F*": "F to 1 Si", "SiFI2*": "Si to 1 Mo and 2 Si; I to 1 Si (×2)"}, "along_the_path": {"before": {"eV_against_the_top_on_the_structures_mesh": -0.8, "parting_Si2–F3_Å": 1.6, "bonded": "no bond to the slab"}, "top": {"eV_against_the_top_on_the_structures_mesh": 0.0, "parting_Si2–F3_Å": 1.87, "bonded": "F to 1 Si"}, "after": {"eV_against_the_top_on_the_structures_mesh": -1.47, "parting_Si2–F3_Å": 3.31, "bonded": "Si to 1 Mo and 2 Si; F to 1 Si; I to 1 Si (×2)"}}, "at_the_top": {"bonds_to_the_slab_Å": {"F3–Si(s)": [1.86]}, "own_bonds_Å": {"F1–Si2": 1.62, "Si2–F3": 1.87, "Si2–I4": 2.57, "Si2–I5": 2.56}, "bader_charge_e": -0.65, "bader_charges_e": {"F1": -0.85, "Si2": 1.78, "F3": -0.91, "I4": -0.34, "I5": -0.34}, "work_function_eV": {"clean": 4.58, "with_it": 5.14}, "largest_move_of_a_slab_atom_Å": 0.09, "wavenumbers_cm-1": "125i 15 25 26 38 46 61 120 128 187 193 271 358 427 802", "structure_Å": "F1 0.00 0.00 3.98; Si2 -0.42 -0.45 2.48; F3 0.90 0.72 1.86; I4 -2.84 0.40 2.61; I5 0.27 -2.90 2.70; Si(s) 1.19 0.85 0.02"}}, "notes": ["SiF2I2* is taken as it lands from the gas, with no full bond from its Si to the slab. A form with one may be much lower, and may be the one in which it lands on another face.", "In RPBE the reactant lies above the free molecule at this structure, so that method's rates here mean little."], "run_times": ["a search for a fragment's poses with the learned potential PET-MAD (89 atoms): 374 s on 16 vCPUs (AMD EPYC).", "a search for a step's saddles with the learned potential PET-MAD (89 atoms): 4,283 s on 16 vCPUs (Intel Xeon).", "rev-vdW-DF2 search for a saddle and its ends in our DFT code, with the learned potential PET-MAD choosing the steps, 3 runs (89 atoms): 1,158 to 4,958 s each on 16 vCPUs (Intel Xeon).", "rev-vdW-DF2 relaxation of a slab in our DFT code (84 atoms): 23 s on 16 vCPUs (AMD EPYC).", "rev-vdW-DF2 single point on a slab in our DFT code, with a search for lower electronic states, 3 runs (84 to 89 atoms): 18 to 359 s each on 16 vCPUs (AMD EPYC, Intel Xeon).", "r²SCAN+rVV10 single point on a slab in our DFT code, with a search for lower electronic states, 2 runs (84 to 89 atoms): 102 to 123 s each on 16 vCPUs (AMD EPYC).", "optB88-vdW single point on a slab in our DFT code, with a search for lower electronic states, 2 runs (84 to 89 atoms): 34 to 55 s each on 16 vCPUs (AMD EPYC).", "RPBE single point on a slab in our DFT code, with a search for lower electronic states, 2 runs (84 to 89 atoms): 23 to 35 s each on 16 vCPUs (AMD EPYC).", "searches for saddles and their ends with a learned potential, and not DFT (89 atoms): 11 s on one shared H100.", "rev-vdW-DF2 relaxation of a held top in our DFT code, with the learned potential PET-MAD choosing the steps (89 atoms): 83 s on 16 vCPUs (AMD EPYC).", "rev-vdW-DF2 force constants of an adsorbate by finite differences in our DFT code (89 atoms): 408 s on 16 vCPUs (AMD EPYC)."]}